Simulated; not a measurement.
{"formula": "YNiO3", "space_group": "R-3c", "property": "relaxed structure and formation energy", "method": {"name": "r²SCAN+U (U = 2.4 eV on Ni)", "program": "dft", "known_error": "On oxides and halides with a U in our tests, it missed measured formation enthalpies by 0.03 eV per atom and volumes by 1% on average. Its competing phases and elements may have used any of our builds. Put on one zero, their energies agreed within 0.13 meV per atom in nine of ten, but about one magnetic run in fifty ended in another state."}, "notes": ["A learned potential took the relaxation's first steps, and DFT finished it. No distortion of lower symmetry was looked for, except any that an order of spins or orbitals brings, so the crystal may be unstable against one.", "The hull is built from a list of measured and predicted phases of these elements, in the same method. Most of those were relaxed by a learned potential and then loosely by DFT, which in a few left the potential's cell as it was.", "The energies of the metals with a U, and of O₂, F₂ and Cl₂, each have a shift that is fitted to measured formation enthalpies.", "The states at the Fermi level are averaged over about 0.1 eV.", "The formation energy is relative to hcp Y (ferromagnetic in r²SCAN, unlike the real metal; the moments lower that metal by about 40 meV per Y atom), Ni's fitted energy and O₂'s fitted energy.", "r²SCAN+U can choose the wrong magnetic order, or give one to a crystal that really has none."], "caution": "Some of these results are doubtful; see the notes after them.", "structure": {"cell": {"a": 5.395, "c": 12.486}, "sites": [["Y", "6a", 0, 0, 0.25], ["Ni", "6b", 0, 0, 0], ["O", "18e", 0.413, 0, 0.25]], "relaxed_in": "r²SCAN+U (U = 2.4 eV on Ni)", "before_relaxation": {"source": "a calculated one from the Alexandria database", "space_group": "R-3c", "cell": {"a": 5.468, "c": 12.577}, "sites": [["Y", "6a", 0, 0, 0.25], ["Ni", "6b", 0, 0, 0], ["O", "18e", 0.4104, 0, 0.25]]}}, "values": {"formation_energy_eV_per_atom": -2.461, "energy_above_hull_meV_per_atom": 47, "band_gap_eV": 0.0, "states_at_fermi_level_per_eV_per_atom": 0.11, "unenhanced_sommerfeld_coefficient_mJ_per_K2_per_mol_of_atoms": 0.27, "density_g_per_cm3": 6.19, "volume_Å3_per_atom": 10.49, "magnetic_order": "ferromagnetic", "kind_of_order_is_decided_in_this_method": true, "net_moment_μB_per_formula_unit": 1.0, "dimensions_of_bonding": 3, "is_polar": false, "nearest_neighbours_Å": {"Ni–O": 1.93, "Y–O": 2.23}, "neighbours": {"Y": "9 O (3 at 2.23 and 6 at 2.64 Å) [3 more O at 3.17 Å]", "Ni": "6 O at 1.93 Å [NiO₆ octahedron, angles 86 to 94°]", "O": "2 Ni at 1.93 Å (152° apart) and 3 Y (1 at 2.23 and 2 at 2.64 Å)"}, "shortest_distances_of_other_pairs_Å": {"Y–Ni": 3.12, "Y–Y": 3.75, "Ni–Ni": 3.75}, "lowest_mixture_of_other_formulas": [{"formula": "Ni7O8", "space_group": "Fm-3m", "share_of_atoms": 0.429, "formation_energy_eV_per_atom": -1.166, "structure_is_from": "our own calculations"}, {"formula": "Y2O2(O2)", "space_group": "C2/m", "share_of_atoms": 0.429, "formation_energy_eV_per_atom": -3.329, "structure_is_by_analogy": true}, {"formula": "Y2O3", "space_group": "Ia-3", "share_of_atoms": 0.143, "formation_energy_eV_per_atom": -3.96, "structure_is_from": "the Materials Project"}], "energy_above_that_mixture_meV_per_atom": 31}, "notes_on_the_results": {"notes": ["Through its 9 O, Y shares faces with 2 Ni, edges with 6 Y and 6 Ni, and corners with 6 Y. Through its 6 O, Ni shares faces with 2 Y, edges with 6 Y, and corners with 6 Ni (Ni–O–Ni 152°).", "The crystal lies 47 meV per atom above another structure of this formula, one from the Materials Project in space group Pnma. That structure has a formation energy of −2.508 eV per atom and 10.6 Å³ per atom, and is listed with 20 atoms in its primitive cell. On its own mesh of k-points, that structure's gap is zero in r²SCAN+U (a full calculation may find another magnetic order, and a gap that differs by about 1 eV). The Materials Project or the COD lists a sample in that space group.", "The relaxed crystal is itself among the listed phases, one built by analogy with a form of PrNiO₃.", "The Ni ions lie on a symmetry axis and, by a rough count from the net moment, may have their d level partly filled, and no run started from a Jahn–Teller distortion that alternates from ion to ion. So r²SCAN+U could have missed a gap that needs such a distortion, or an order of the orbitals or charges.", "Occupations of the d shells' natural orbitals, out of 1 for each spin, with U = 2.4 eV on Ni: Ni, majority 1.00 × 3, 0.84 × 2 and minority 0.99 × 3, 0.26 × 2.", "The electrons with a U may settle in several states, and this is the lowest that a search found in this cell.", "It has no gap, as the valence and conduction bands overlap, by at least 0.47 eV.", "The crystal comes out as a metal with its U, which suits insulators: a U favours moments, and an order of charges or orbitals that would open a gap can be missed."]}, "run_times": {"relaxation_and_ground_state": ["The learned potential PET-OMat, first guess at the structure, which DFT may not use (10 atoms): 7 s on 4 vCPUs (Intel Xeon).", "r²SCAN+U single point, 23 runs (10 atoms): from 6 s (4×4×4 k-mesh, spin-polarised, light settings) to 17 s (80 k-points, spin-polarised) on 4 vCPUs (AMD EPYC), summing to 4.1 min.", "r²SCAN+U single point, 13 runs (spin-polarised): from 10 s (10 atoms, 1,024 k-points) to 52 s (40 atoms, 128 k-points, light settings) on 16 vCPUs (AMD EPYC), summing to 4.7 min.", "r²SCAN+U search for the lowest filling of the orbitals, 4 runs (spin-polarised, light settings): from 6 s (10 atoms, 3×3×3 k-mesh) to 77 s (40 atoms, 9 k-points) on 4 vCPUs (AMD EPYC), summing to 1.9 min.", "r²SCAN+U relaxation, 7 runs (spin-polarised): from 13 s (10 atoms, 7×7×7 k-mesh, 5 steps) to 3.1 min (40 atoms, 210 k-points, 7 steps) on 16 vCPUs (AMD EPYC), summing to 12 min.", "r²SCAN+U single point (10 atoms, 7×7×7 k-mesh, spin-polarised, light settings): 26 s on 4 vCPUs (AMD EPYC).", "r²SCAN+U single point with band energies, 5 runs (10 atoms, 1,024 k-points, spin-polarised): from 9 s (bands at 37 k-points) to 31 s (bands at 783 k-points) on 16 vCPUs (AMD EPYC), summing to 81 s.", "Together these used 5.3 vCPU-hours."]}}